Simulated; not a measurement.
{"formula": "SnO2", "space_group": "P4_2/mnm", "property": "point defect", "of": {"defect": "Ta on Sn's site"}, "method": {"name": "DD-RSH-CAM supercell at one k-point, with the atoms relaxed from where r²SCAN left them after a search in PBEsol, and corrected for its size, with r²SCAN's changes of energy in a larger supercell of 144 atoms", "program": "VASP 6.6.1, with our DFT code for the band gap and the permittivities, and pydefect 0.10.1 for the correction", "known_error": "Seventeen donors' levels were 0.19 eV from measured ones on average, but the six deeper than 0.1 eV were 0.4 off and the worst 1.7; those tests had no larger supercell and no relaxation in the hybrid. This method failed a later check on impurities of many sorts, though it would have passed without the cases in Ge. It missed 6 of 24 measured levels, and we allowed at most a fifth. With each missed one put at a band edge, it was off by 19% of the gap on average, and a guess of mid-gap by 28%. That leaves out 82 more, which it hadn't settled or hadn't been run for. Of the 17 in hosts other than Ge it missed 3, and was off by 14%, against that guess's 25%."}, "notes": ["Charges from +1 to −1 were calculated, in a supercell of 72 atoms whose images lie 9.5 Å apart. There, at one mean-value k-point, away from Γ, VASP relaxed ten defect structures with PBEsol, and then, with r²SCAN, the best at each charge that the defect held. A relaxation stops, often at its first step in the second functional, once it is predicted to gain under 4 meV more in the first or 8 meV in the second, and that gain is counted. One that runs out of steps may have up to 50 meV left. The size correction (after Kumagai and Oba) uses a static permittivity of 9.6 to 11.9 by axis.", "Only the nearest neighbours are listed, so longer bonds may be left out.", "Spin–orbit coupling is left out, though it is strong in the 5d shell of Ta, so any level or spin that involves that shell is less sure.", "The remaining notes are on the crystal's structure and ground state.", "The gap of an oxide of Zn, Cd, In or tetravalent Sn in r²SCAN is often half the real one."], "caution": "Some of these results are doubtful; see the notes after them.", "structure": {"cell": {"a": 4.76, "c": 3.201}, "sites": [["Sn", "2a", 0, 0, 0], ["O", "4f", 0.3059, 0.3059, 0]], "relaxed_in": "r²SCAN", "starting_structure": "a measured one from the Crystallography Open Database"}, "values": {"host_band_gap_eV": 4.15, "stable_charges": [1, 0], "further_charges_may_be_stable": true, "transition_levels": [{"charges": "+1/0", "above_valence_band_eV": 4.12, "below_conduction_band_eV": 0.03, "kind": "shallow donor"}]}, "ground_state": {"method": "r²SCAN", "program": "our DFT code", "energy_above_hull_meV_per_atom": 0, "magnetic_order": "none"}, "notes_on_the_results": {"notes": ["VASP then relaxed the perfect cell and two of the defect's structures in DD-RSH-CAM, on the same lattice. The perfect cell's atoms moved by up to 0.01 Å, which gained 0.01 eV, and the defect's structures were given the same moves beforehand. The valence-band top is the perfect cell's highest level, moved by r²SCAN's step from its k-point to the true top. The gap of 4.15 eV is DD-RSH-CAM's by our DFT code on r²SCAN's structure, plus the 0.01 eV by which relaxing widened it at the cell's k-point. These values leave out spin–orbit coupling, which hardly changes the ground state's gap. DD-RSH-CAM's share of exact exchange falls from 100% at short range to 24% at long range, which is the inverse of the crystal's electronic permittivity, and is half way between at 0.3 Å.", "With r²SCAN, VASP also relaxed the states that are stable or nearly so in a larger supercell, of 144 atoms whose images lie 13.5 Å apart, and corrected them likewise. That changed their energies by +0.03 eV at +1. DD-RSH-CAM wasn't run in that cell, and its energies at those charges are given the same changes.", "As the Fermi level rises through the gap, the defect's charge goes from +1 to 0. (+1/0) is shallow: no deeper state of its electron was found, and a hydrogen-like model with a calculated band mass of 0.22 free-electron masses binds it by roughly 0.025 eV. No negative state was found to be stable in the gap.", "Counting from the valence-band top, the study from r²SCAN's energies, in HSE06's gap of 2.8 eV, has (+1/0) shallow, about 0.025 eV from the conduction-band bottom by a hydrogen-like model.", "At a charge of +1, it has 6 O at 1.99 Å, where Sn had 6 O at 2.06 Å.", "In DD-RSH-CAM some of the charge is in a band at a charge of 0, so that state is left out.", "The defect's own relaxation in DD-RSH-CAM gained 0.01 eV at +1.", "Where Ta has a partly filled d or f shell, its levels are less sure, since its starting structures and spins come from semilocal functionals, and a hybrid too can misplace such a shell. At a charge of −1 the extra electrons spread widely from each of the search's usual starting structures that settled in PBEsol, whose conduction band lies too low. So four distorted starting structures were relaxed again at a k-point where that band lies 1.65 eV higher. None gave a settled structure with those electrons localised in the gap. A DX centre isn't ruled out.", "These further numbers aren't settled. A state at a charge of 0 isn't counted, since some of the charge is in a band. If it is counted, then by DD-RSH-CAM's own states, at +1 and 0, (+1/0) lies 0.48 eV inside the conduction band. The energy of so spread an electron depends on the cell. At its one k-point, the perfect crystal's lowest empty level lies 1.06 eV above the conduction-band bottom, and the electron gains up to 0.45 eV by exchange with itself.", "A shallow level's depth isn't the hybrid's own, since the model takes its mass and permittivity from the study in r²SCAN. In our tests on nine oxides of Zn, Cd or main-group metals, DD-RSH-CAM's gap was always wider than the measured one, by 0.7 eV on average. So this gap may be too wide, and levels may lie nearer one edge or both than is given.", "The functionals r²SCAN, HSE06 and DD-RSH-CAM agree that this defect can turn positive (a donor level), and that it is stable at a charge of +1 and 0. A level counts here however deep it is, and needn't dope the crystal. Further charges may be stable in each. The one level that can be compared is (+1/0): r²SCAN, HSE06 and DD-RSH-CAM make it shallow by the same hydrogen-like model, and differ by under 1% of the gap. These results aren't independent: each hybrid starts from r²SCAN's structures and spins and tries no other charge, and r²SCAN takes HSE06's band edges.", "Across a series of dopants on Sn's site in this crystal, r²SCAN, HSE06 and DD-RSH-CAM only partly agree on the trend of the levels that all three give as values. Among 12 dopants, 15 pairs of those levels have the same charges and lie at least 5% of the gap apart in some functional, and all three put 10 of these pairs in the same order. That leaves out any level that one of them doesn't settle, on which they may agree less. On whether a dopant can turn positive, negative, both or neither anywhere in the gap, they agree for 8 of the 12 whose stable charges all three give."]}, "run_times": {"this_property": ["Our DFT code, r²SCAN DFPT permittivity and Born charges with their ground state (6 atoms, 192 k-points, further k-points of its own for the field's response): 23 s on 4 vCPUs (Intel Xeon 6975P-C).", "Our DFT code, RPA@r²SCAN dielectric matrix at one q-point with its ground state (6 atoms, 8 k-points, 651 empty bands, 150 eV screening cutoff): 4 s on 4 vCPUs (AMD EPYC).", "Our DFT code, DD-RSH-CAM single point (6 atoms, 175 k-points): 8 s on 16 vCPUs (AMD EPYC).", "Our DFT code, r²SCAN single point (6 atoms, 175 k-points): 2 s on 4 vCPUs (AMD EPYC).", "Our DFT code, HSE06 single point (6 atoms, 175 k-points): 9 s on 16 vCPUs (AMD EPYC).", "Our DFT code, r²SCAN single point with band energies (6 atoms, 250 k-points, bands at 4 k-points): 5 s on 4 vCPUs (AMD EPYC).", "Our DFT code, r²SCAN DFPT Γ-point phonons, permittivity and Born charges with their ground state (6 atoms, 192 k-points, further k-points of its own for the field's response): 4 s on one H100 GPU.", "pydefect, finite-size charge corrections, 13 runs: 2 to 3 s each on 4 vCPUs (AMD EPYC), summing to 31 s.", "Its runs, timed or not, include those on the perfect crystal, and the semilocal search for the defect's structures."]}}